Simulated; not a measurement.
{"series": "A vacancy of O (3-fold in the interior), in a stack of monoclinic HfO₂(010) between Pt(111) electrodes, by its depth", "what_changes": "its depth", "about": "These values are gathered from the members' own records, and the series may have further members that aren't given here. A pair of members is compared in the methods that have both. The methods disagree on it if two put it in opposite orders, each by more than any stated margin, and it's otherwise too close to tell if one is within that margin. Signs are counted likewise. A percentage is null where the mean size is within the margin. Agreement between methods doesn't show that they're right.", "quantities": [{"quantity": "the formation energy at the electrode's Fermi level, with atoms from their elements, in eV", "methods_and_checks": ["Plane-wave PAW DFT, with waves that fade out about a cutoff of 510 eV and end at 561, a shifted 2×2×1 k-mesh and 0.2 eV of Gaussian smearing, extrapolated to none. The meta-GGA r²SCAN relaxed all the atoms, and so did the screened hybrid HSE06 for a defect that was put over 3.5 Å into the oxide. The other values, with the meta-GGA LAK's and the GGA PBEsol's, are single points on r²SCAN's structures. Each functional's last run had a search for lower electronic states, and a free spin unless a note says otherwise. A hybrid gives the oxide the widest gap of these, and is the least suited to the metal. Against 10 measured barriers for electrons, in stacks with stoichiometric interfaces, HSE06 was 1.34 eV off on average (42% of their size), mostly too low. That failed our check, as it did no better between like cases than predicting no change. Against 8 measured barriers for electrons, in stacks with oxidised interfaces, HSE06 was 0.80 eV off on average (25% of their size), mostly too low. That failed our check, as it did no better between like cases than predicting no change. A defect's shift of the barrier had the measured sign in 9 of 9 cases in HSE06, as a median over sites, though 7 of those medians were under 0.1 eV. No formation energy or size of a shift was checked. The cell is neutral, so any charge on the defect comes from the electrodes, whose Fermi level sets it. Every value is for this cell's 9.4 × 10¹³ defects per cm², with no correction to a lone defect. Inside the oxide that density favours smaller charges, lowers a positive defect's levels and raises a negative one's. No value has vibrations or temperature."], "members": [{"member": "2.1 Å from the electrode's outer plane at interface 1, where O85 had two Hf and one Pt", "note": "With a free spin HSE06 makes a false magnet of this electrode (0.34 μB on its average atom), so its values here have no spin. With a free spin LAK makes a false magnet of this electrode (0.29 μB on its average atom), so its values here have no spin.", "HSE06": 2.28, "LAK": 2.34, "r²SCAN": 2.54, "PBEsol": 2.59}, {"member": "4.1 Å from the electrode's outer plane at interface 1, in the monoclinic HfO₂, where O99 had three Hf", "note": "In every relaxation with HSE06 and r²SCAN the vacancy hopped or its surroundings rebonded, so those values are of what it became. The place, bonds and peaks given are the first site's, and it may now lie several Å from there. In r²SCAN O87 has left its site, 1.9 Å from the electrode's outer plane at interface 1, for a place 2.0 Å away and 3.7 Å from the electrode's outer plane at interface 1, in the monoclinic HfO₂. So the values are of the defect together with that rearrangement. With a free spin HSE06 makes a false magnet of this electrode (0.34 μB on its average atom), so its values here have no spin. With a free spin LAK makes a false magnet of this electrode (0.29 μB on its average atom), so its values here have no spin.", "HSE06": 2.35, "LAK": 2.53, "r²SCAN": 2.7}, {"member": "7.1 Å from the electrode's outer plane at interface 1, in the monoclinic HfO₂, where O134 had three Hf", "note": "Its charge state is +2 in HSE06, LAK and r²SCAN. In HSE06 and r²SCAN the bonding also changed over 5 Å from the defect (Pt77–Hf93 and Pt73–O85), which is particular to this model, and the bands' shifts include that dipole. Atoms there moved by up to 1.0 Å, so in another cell the energy could differ by half an eV or more. By a continuum model that is good to about a factor of two, with a charge of +2 its periodic copies raise the formation energy by roughly 0.2 eV, against a lone defect's between the same electrodes. With a free spin HSE06 makes a false magnet of this electrode (0.34 μB on its average atom), which its values here include. With a free spin LAK makes a false magnet of this electrode (0.29 μB on its average atom), which its values here include. In HSE06 and LAK the spins of far atoms differ from the clean stack's, which adds noise to that energy.", "HSE06": 4.91, "LAK": 5.13, "r²SCAN": 5.21}, {"member": "9.7 Å from the electrode's outer plane at interface 1, in the monoclinic HfO₂, where O158 had three Hf", "note": "Its charge state is +2 in HSE06, LAK and r²SCAN. In HSE06 and r²SCAN the bonding also changed over 5 Å from the defect (Hf234–O241 and O218–Hf234), which is particular to this model, and the bands' shifts include that dipole. Atoms there moved by up to 0.8 Å, so in another cell the energy could differ by half an eV or more. By a continuum model that is good to about a factor of two, with a charge of +2 its periodic copies raise the formation energy by roughly 0.3 eV, against a lone defect's between the same electrodes. With a free spin HSE06 makes a false magnet of this electrode (0.34 μB on its average atom), which its values here include. With a free spin LAK makes a false magnet of this electrode (0.29 μB on its average atom), which its values here include. In HSE06 and LAK the spins of far atoms differ from the clean stack's, which adds noise to that energy.", "HSE06": 5.43, "LAK": 5.75, "r²SCAN": 5.74}, {"member": "9.7 Å from the electrode's outer plane at interface 2, in the monoclinic HfO₂, where O171 had three Hf", "note": "Its charge state is +2 in HSE06, LAK and r²SCAN. In HSE06 and r²SCAN the bonding also changed over 5 Å from the defect (Hf234–O241 and O218–Hf234), which is particular to this model, and the bands' shifts include that dipole. Atoms there moved by up to 0.8 Å, so in another cell the energy could differ by half an eV or more. By a continuum model that is good to about a factor of two, with a charge of +2 its periodic copies raise the formation energy by roughly 0.3 eV, against a lone defect's between the same electrodes. With a free spin HSE06 makes a false magnet of this electrode (0.34 μB on its average atom), which its values here include. With a free spin LAK makes a false magnet of this electrode (0.29 μB on its average atom), which its values here include. In HSE06 and LAK the spins of far atoms differ from the clean stack's, which adds noise to that energy.", "HSE06": 5.2, "LAK": 5.42, "r²SCAN": 5.48}, {"member": "6.3 Å from the electrode's outer plane at interface 2, in the monoclinic HfO₂, where O207 had three Hf", "note": "Its charge state is +2 in HSE06, LAK and r²SCAN. In HSE06 and r²SCAN the bonding also changed over 5 Å from the defect (O220–Hf237, Hf234–O241 and Hf240–O243), which is particular to this model, and the bands' shifts include that dipole. Atoms there moved by up to 1.1 Å, so in another cell the energy could differ by half an eV or more. By a continuum model that is good to about a factor of two, with a charge of +2 its periodic copies raise the formation energy by roughly 0.2 eV, against a lone defect's between the same electrodes. With a free spin HSE06 makes a false magnet of this electrode (0.34 μB on its average atom), which its values here include. With a free spin LAK makes a false magnet of this electrode (0.29 μB on its average atom), which its values here include. In HSE06 and LAK the spins of far atoms differ from the clean stack's, which adds noise to that energy.", "HSE06": 4.8, "LAK": 4.95, "r²SCAN": 5.03}, {"member": "4.5 Å from the electrode's outer plane at interface 2, in the monoclinic HfO₂, where O217 had three Hf", "note": "In HSE06 and r²SCAN the bonding also changed over 5 Å from the defect (Hf240–O243), which is particular to this model, and the bands' shifts include that dipole. Atoms there moved by up to 0.7 Å, so in another cell the energy could differ by half an eV or more. With a free spin HSE06 makes a false magnet of this electrode (0.34 μB on its average atom), so its values here have no spin. With a free spin LAK makes a false magnet of this electrode (0.29 μB on its average atom), so its values here have no spin.", "HSE06": 4.19, "LAK": 4.53, "r²SCAN": 4.61}, {"member": "2.1 Å from the electrode's outer plane at interface 2, where O247 had three Hf and one Pt", "note": "With a free spin HSE06 makes a false magnet of this electrode (0.34 μB on its average atom), so its values here have no spin. With a free spin LAK makes a false magnet of this electrode (0.29 μB on its average atom), so its values here have no spin.", "HSE06": 2.41, "LAK": 2.57, "r²SCAN": 2.75, "PBEsol": 2.74}], "agreement": {"margin": 0.05, "all methods": {"on_each_member's_sign": {"agree": 8, "disagree": 0}, "on_each_pair's_order": {"agree": 27, "disagree": 0, "too_close_to_tell": 1}}, "LAK against HSE06": {"on_each_member's_sign": {"agree": 8, "disagree": 0}, "on_each_pair's_order": {"agree": 27, "disagree": 0, "too_close_to_tell": 1}, "mean_difference": 0.206, "mean_absolute_difference_as_percent_of_the_mean_size": 5.2, "mean_absolute_difference_in_changes_between_members_as_percent_of_their_mean_size": 6.8}, "r²SCAN against HSE06": {"on_each_member's_sign": {"agree": 8, "disagree": 0}, "on_each_pair's_order": {"agree": 27, "disagree": 0, "too_close_to_tell": 1}, "mean_difference": 0.311, "mean_absolute_difference_as_percent_of_the_mean_size": 7.9, "mean_absolute_difference_in_changes_between_members_as_percent_of_their_mean_size": 4.4}, "PBEsol against HSE06": {"on_each_member's_sign": {"agree": 2, "disagree": 0}, "on_each_pair's_order": {"agree": 1, "disagree": 0}, "mean_difference": 0.32, "mean_absolute_difference_as_percent_of_the_mean_size": 13.6, "mean_absolute_difference_in_changes_between_members_as_percent_of_their_mean_size": 15.4}}}, {"quantity": "the shift of the electron barrier at the nearer interface, in eV", "methods_and_checks": ["Plane-wave PAW DFT, with waves that fade out about a cutoff of 510 eV and end at 561, a shifted 2×2×1 k-mesh and 0.2 eV of Gaussian smearing, extrapolated to none. The meta-GGA r²SCAN relaxed all the atoms, and so did the screened hybrid HSE06 for a defect that was put over 3.5 Å into the oxide. The other values, with the meta-GGA LAK's and the GGA PBEsol's, are single points on r²SCAN's structures. Each functional's last run had a search for lower electronic states, and a free spin unless a note says otherwise. A hybrid gives the oxide the widest gap of these, and is the least suited to the metal. Against 10 measured barriers for electrons, in stacks with stoichiometric interfaces, HSE06 was 1.34 eV off on average (42% of their size), mostly too low. That failed our check, as it did no better between like cases than predicting no change. Against 8 measured barriers for electrons, in stacks with oxidised interfaces, HSE06 was 0.80 eV off on average (25% of their size), mostly too low. That failed our check, as it did no better between like cases than predicting no change. A defect's shift of the barrier had the measured sign in 9 of 9 cases in HSE06, as a median over sites, though 7 of those medians were under 0.1 eV. No formation energy or size of a shift was checked. The cell is neutral, so any charge on the defect comes from the electrodes, whose Fermi level sets it. Every value is for this cell's 9.4 × 10¹³ defects per cm², with no correction to a lone defect. Inside the oxide that density favours smaller charges, lowers a positive defect's levels and raises a negative one's. No value has vibrations or temperature."], "members": [{"member": "2.1 Å from the electrode's outer plane at interface 1, where O85 had two Hf and one Pt", "note": "With a free spin HSE06 makes a false magnet of this electrode (0.34 μB on its average atom), so its values here have no spin. With a free spin LAK makes a false magnet of this electrode (0.29 μB on its average atom), so its values here have no spin.", "HSE06": -0.25, "LAK": -0.24, "r²SCAN": -0.23, "PBEsol": -0.21}, {"member": "4.5 Å from the electrode's outer plane at interface 2, in the monoclinic HfO₂, where O217 had three Hf", "note": "In HSE06 and r²SCAN the bonding also changed over 5 Å from the defect (Hf240–O243), which is particular to this model, and the bands' shifts include that dipole. Atoms there moved by up to 0.7 Å, so in another cell the energy could differ by half an eV or more. With a free spin HSE06 makes a false magnet of this electrode (0.34 μB on its average atom), so its values here have no spin. With a free spin LAK makes a false magnet of this electrode (0.29 μB on its average atom), so its values here have no spin.", "HSE06": -0.41, "LAK": -0.39, "r²SCAN": -0.39}, {"member": "2.1 Å from the electrode's outer plane at interface 2, where O247 had three Hf and one Pt", "note": "With a free spin HSE06 makes a false magnet of this electrode (0.34 μB on its average atom), so its values here have no spin. With a free spin LAK makes a false magnet of this electrode (0.29 μB on its average atom), so its values here have no spin.", "HSE06": -0.36, "LAK": -0.34, "r²SCAN": -0.33, "PBEsol": -0.29}], "agreement": {"margin": 0.02, "all methods": {"on_each_member's_sign": {"agree": 3, "disagree": 0}, "on_each_pair's_order": {"agree": 3, "disagree": 0}}, "LAK against HSE06": {"on_each_member's_sign": {"agree": 3, "disagree": 0}, "on_each_pair's_order": {"agree": 3, "disagree": 0}, "mean_difference": 0.0167, "mean_absolute_difference_as_percent_of_the_mean_size": 4.9, "mean_absolute_difference_in_changes_between_members_as_percent_of_their_mean_size": 6.2}, "r²SCAN against HSE06": {"on_each_member's_sign": {"agree": 3, "disagree": 0}, "on_each_pair's_order": {"agree": 3, "disagree": 0}, "mean_difference": 0.0233, "mean_absolute_difference_as_percent_of_the_mean_size": 6.9, "mean_absolute_difference_in_changes_between_members_as_percent_of_their_mean_size": 6.3}, "PBEsol against HSE06": {"on_each_member's_sign": {"agree": 2, "disagree": 0}, "on_each_pair's_order": {"agree": 1, "disagree": 0}, "mean_difference": 0.055, "mean_absolute_difference_as_percent_of_the_mean_size": 18.0, "mean_absolute_difference_in_changes_between_members_as_percent_of_their_mean_size": 27.3}}}]}